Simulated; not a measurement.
{"formula": "Ta8CN7", "space_group": "Fm-3m", "property": "dilute substitutional solute", "of": {"solute": "Cu"}, "method": {"name": "r²SCAN supercell, relaxed in a fixed cell and corrected for its strain", "program": "dft", "known_error": "In pure non-magnetic metals, plain r²SCAN missed 22 measured heats of solution by 0.13 eV on average and up to 0.5, 32 changes of volume by 0.6 Å³ and up to 3.8, with transition metals' the worst, and 18 bindings with a vacancy by 0.07 eV and up to 0.2, and all three heats at saturation were 0.3 to 0.7 eV too high; no compound was checked."}, "notes": ["One atom of Cu took the place of one of Ta or N or C in a supercell of 96 atoms that repeats every 10.8 Å, and the atoms were relaxed in the fixed cell. Each of five unlike sites was calculated.", "No site between the atoms was calculated. Each relaxation kept its starting symmetry, so a lower form with less would have been missed. Zero-point motion and the entropy of vibrations are left out.", "An element's sites are numbered in the order in which the structure lists them.", "The values leave out spin–orbit coupling."], "values": {"heat_of_solution_from_its_element_eV": null, "heat_of_solution_at_saturation_eV": null, "change_of_volume_Å3_per_solute_atom": null}, "structure": {"cell": {"a": 8.817}, "sites": [["Ta", "8c", 0.25, 0.25, 0.25], ["Ta", "24e", 0.2426, 0, 0], ["C", "4a", 0, 0, 0], ["N", "4b", 0.5, 0.5, 0.5], ["N", "24d", 0, 0.25, 0.25]], "relaxed_in": "r²SCAN", "starting_structure": "an ordered model of a disordered alloy, made by putting other elements into a structure from the Materials Project or the Crystallography Open Database and relaxing it with the learned potential PET-OMat"}, "ground_state": {"method": "r²SCAN", "program": "dft", "energy_above_hull_meV_per_atom": 325, "magnetic_order": "none"}, "notes_on_the_results": {"notes": ["With the Cu on Ta1, a check fails. The crystal itself has a lower form, into which the defect lets it relax. With the atom put back, the supercell of 96 atoms relaxes to 53 meV per atom under the crystal, or 5.12 eV in all. There Ta has moved furthest, by 0.23 Å, and to within 0.1 Å the space group is Cm. The electrons or holes that it frees crowd the bands of so small a supercell, which can make its energy far too high. With the Cu on Ta2, a check fails. The crystal itself has a lower form, into which the defect lets it relax. With the atom put back, the supercell of 96 atoms relaxes to 51 meV per atom under the crystal, or 4.93 eV in all. There Ta has moved furthest, by 0.22 Å, and to within 0.1 Å the space group is Cm. The electrons or holes that it frees crowd the bands of so small a supercell, which can make its energy far too high. So the numbers below are only as calculated, and none counts as a value.", "Its heat of solution on Ta1 is 0.29 eV, counted from fcc Cu (space group Fm-3m). That is for the growth of the host that favours the solute most, with a chemical potential, counted from the element at 0 K, of −1.38 eV for Ta, in equilibrium with elemental C and solid TaN from the Materials Project. It would be 0.56 eV on Ta2, 3.16 eV on N2, 3.47 eV on N1 and 3.60 eV on C, in the growth that favours each. So those differences aren't site preferences. In a growth in which the host is poorest in Ta, the Cu prefers the site of Ta1 to that of N2 by 3.22 eV. In a growth in which the host is poorest in N, the Cu prefers the site of Ta1 to that of N2 by 2.51 eV. In a growth in which the host is poorest in C, the Cu prefers the site of Ta1 to that of N2 by 2.51 eV. None of the compounds of Cu that were calculated would form first in that growth, so the heat at saturation is the same. The higher that is, the less dissolves. The host lies 325 meV per atom above its competing phases, which set the chemical potentials. Its own atoms' are on average that much higher, and one element's may be several times that, which would shift the heats.", "Relaxing moves the nearest atoms: 6 N by between 0.21 Å inwards and 0.14 Å outwards. By the cell's stress and the host's bulk modulus, each atom of Cu would hardly change the crystal's volume, by −0.1 Å³. The Cu has next to no moment.", "With the Cu on N2, a check fails. The crystal itself has a lower form, into which the defect lets it relax. With the atom put back, the supercell of 96 atoms relaxes to 32 meV per atom under the crystal, or 3.09 eV in all. There Ta has moved furthest, by 0.25 Å, and to within 0.1 Å the space group is C2/m. The electrons or holes that it frees crowd the bands of so small a supercell, which can make its energy far too high. With the Cu on N1, a check fails. The crystal itself has a lower form, into which the defect lets it relax. With the atom put back, the supercell of 96 atoms relaxes to 38 meV per atom under the crystal, or 3.67 eV in all. There N has moved furthest, by 0.26 Å, and to within 0.1 Å the space group is C2/m. The electrons or holes that it frees crowd the bands of so small a supercell, which can make its energy far too high. With the Cu on C, a check fails. The crystal itself has a lower form, into which the defect lets it relax. With the atom put back, the supercell of 96 atoms relaxes to 31 meV per atom under the crystal, or 2.95 eV in all. There N has moved furthest, by 0.24 Å, and to within 0.1 Å the space group is C2/m. The electrons or holes that it frees crowd the bands of so small a supercell, which can make its energy far too high. That bears on no value, but does on any figure above for that site or pair."]}, "run_times": {"this_property": ["Choice of a supercell: 2 s on 16 vCPUs (AMD EPYC).", "r²SCAN single point, 3 runs (16 atoms, 810 k-points): 52 to 68 s each on 4 vCPUs (AMD EPYC), summing to 3.1 min.", "r²SCAN single point, 15 runs (96 atoms): from 76 s (3×3×3 k-mesh, spin-polarised) to 6.7 min (135 k-points) on 16 vCPUs (AMD EPYC), summing to 51 min.", "r²SCAN relaxation in a fixed cell, 10 runs (96 atoms, 3×3×3 k-mesh): from 1.7 min (8 steps) to 13 min (19 steps) on 16 vCPUs, summing to 36 min.", "Together these used 24 vCPU-hours.", "Its runs, timed or not, include those on the perfect crystal, but not any shared ones behind its elements' energies and its competing phases."]}}